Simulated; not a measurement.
{"formula": "Cs2KMn(CN)6", "space_group": "P2_1/c", "property": "magnetic ground state among collinear orders", "method": {"name": "r²SCAN", "program": "dft", "known_error": "On insulators without a U in our tests, it told rightly whether a magnet has a net moment or is an antiferromagnet in 124 of 135, missed measured ordered moments by 0.4 μB on average, and gave an order to 9 of 22 that really have none. Its competing phases and elements may have used one too. Put on one zero, their energies agreed within 0.13 meV per atom in nine of ten, but about one magnetic run in fifty ended in another state."}, "notes": ["The moments are spins alone, and a site's is that within a sphere whose radius is about 0.4 of its atom's shortest bond."], "caution": "Some of these results are doubtful; see the notes after them.", "structure": {"cell": {"a": 7.67, "b": 8.234, "c": 13.417, "beta": 123.38}, "sites": [["Cs", "4e", 0.2164, 0.0755, 0.7438], ["K", "2a", 0, 0, 0], ["Mn", "2d", 0.5, 0, 0.5], ["C", "4e", 0.2581, 0.1283, 0.4673], ["C", "4e", 0.3299, 0.7002, 0.9554], ["C", "4e", 0.4082, 0.0228, 0.3317], ["N", "4e", 0.1121, 0.2033, 0.4454], ["N", "4e", 0.2263, 0.6838, 0.4273], ["N", "4e", 0.3546, 0.0395, 0.2325]], "relaxed_in": "r²SCAN", "starting_structure": "a measured one from the Crystallography Open Database"}, "values": {"magnetic_order": "ferromagnetic", "kind_of_order_is_decided_in_this_method": false, "net_moment_μB_per_formula_unit": 2.0, "magnetisation_T": 0.066, "site_moments_μB": {"Mn": 1.64}, "list_of_orders": [{"order": "parallel spins", "energy_meV_per_magnetic_atom": 0}, {"order": "spins opposed in all of the Mn–Mn pairs at 7.67 Å and all at 7.87 Å", "energy_meV_per_magnetic_atom": 0.0}, {"order": "spins opposed in all of the Mn–Mn pairs at 7.67 Å and half at 7.87 Å", "energy_meV_per_magnetic_atom": 0.1}, {"order": "spins opposed in all of the Mn–Mn pairs at 7.67 Å and none at 7.87 Å", "energy_meV_per_magnetic_atom": 0.1}]}, "ground_state": {"method": "r²SCAN", "program": "dft", "energy_above_hull_meV_per_atom": 135}, "notes_on_the_results": {"notes": ["By their coarse meshes of k-points, the list's energies can be several meV off.", "The magnetic order is undecided, since the lowest states are too close to rank with confidence. One of them has opposed spins and no net moment, and the values are for another. The spins lie 7.7 Å or more apart and hardly couple, so they would be paramagnetic at all but the lowest temperatures.", "This is the lowest state found from seven collinear starts. The list's distances and energies, per Mn, are from rougher runs with fewer k-points, on the structure relaxed from parallel spins. The list leaves out further states, from +0.1 up.", "Without a U, the gap in r²SCAN of a compound with moments on an open d shell can be several times too narrow."]}}